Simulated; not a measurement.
{"material": "amorphous Zn₀.₉Si₀.₁O₁.₁ on 4H-SiC", "family": "amorphous insulators on GaN and silicon carbide", "design": {"channel": "4H-SiC", "host": "Zn", "guest": "Si", "share": 0.1, "nitrogen": 0}, "what": "one periodic stack of amorphous Zn₀.₉Si₀.₁O₁.₁ and 4H-SiC(0001), with two interfaces", "formula": "Zn55C120H24O79Si126", "method": "Quenched from the melt with the learned potential PET-MAD, and partly relaxed in r²SCAN with the channel's inner planes held. The barriers use this stack's line-up, HSE06 edges for the channel, and dielectric-dependent PBE0 edges for the vibrating glass. The channel is two mirrored halves, whose backs are capped with hydrogen and face each other across a gap.", "check_against_measurements": {"summary": "Barriers for holes were compared with 18 photoemission values from three groups, mostly of simple oxides on GaN. A change of insulator within one group's values was 0.63 eV off, against 1.03 eV for predicting no change, but among the metal oxides alone it was hardly better than predicting no change. Barriers for electrons failed the same check (1.6 eV off, no better than no change), and oxynitrides, the interface's own dipole and the other properties are unchecked.", "properties": {"barrier for holes": {"bar": "missed, with an error in a change of 0.63 eV, where 0.5 was allowed and predicting no change gives 1.03", "least_change_taken_as_resolved": "0.65 eV"}}, "failed": {"barrier for electrons": "an error in a change of 1.63 eV, against a bar of 0.50 and 1.60 for predicting no change"}}, "known_limit": "Against 12 measured cases on GaN and SiC, ten of this method's conduction edges were within about 0.8 eV, as often high as low. MgO's was about 3 eV too low, and that of an oxide of Al and Ti 1.5 eV too high. So a change in the barrier for electrons between insulators was no better than predicting none.", "caveats": ["By our own rule, a cell is partly crystallised if its cations' strongest Bragg peak is over half a perfect crystal's. Glassy ones have 0.15 to 0.4 of it, and some lie between.", "The hybrid's gaps of these glasses can miss those of real films by about 2 eV either way. Silica's is 9.9 eV against a measured 8.9 (Afanas'ev and Stesmans, 2000), and MgO's barriers on GaN are 2.3 eV for holes and 0.1 for electrons, against a measured 1.2 and 2.8 (Supardan and colleagues, 2019)."], "quench_ps": 15.0, "partly_crystallised": false, "strongest_bragg_peak_of_the_cations": 0.274, "barriers_ev": {"electrons": -1.485, "holes": 2.096}, "r2scan_gap_at_one_k_point_ev": 1.11, "largest_force_left_ev_angstrom": 0.119, "structure_from_learned_potential": {"lattice_angstrom": [[9.228, 5.328, 0.0], [-9.228, 5.328, 0.0], [0.0, 0.0, 47.945]], "sites_fractional": [["Si", 0.0018, 0.507, 0.5708], ["Si", 0.1708, 0.8378, 0.5717], ["Si", 0.0048, 0.0052, 0.5725], ["Si", 0.1681, 0.3351, 0.5711], ["Si", 0.3333, 0.6671, 0.5721], ["Si", 0.3388, 0.1724, 0.5711], ["Si", 0.5008, 0.5018, 0.5714], ["Si", 0.6688, 0.8344, 0.571], ["Si", 0.5012, 0.0029, 0.5719], ["Si", 0.67, 0.3391, 0.5729], ["Si", 0.8372, 0.6729, 0.5715], ["Si", 0.8331, 0.17, 0.5724], ["C", 0.1693, 0.6708, 0.5583], ["C", 0.3363, 0.0037, 0.5585], ["C", 0.17, 0.1701, 0.5583], ["C", 0.3343, 0.5017, 0.5584], ["C", 0.5011, 0.8352, 0.559], ["C", 0.5046, 0.3378, 0.5584], ["C", 0.6684, 0.6686, 0.5584], ["C", 0.8358, 0.0042, 0.5593], ["C", 0.6681, 0.1707, 0.5592], ["C", 0.8344, 0.5043, 0.5586], ["C", 0.0036, 0.838, 0.5587], ["C", 0.0001, 0.3362, 0.5591], ["Si", 0.1671, 0.6675, 0.5191], ["Si", 0.3337, 0.0004, 0.5192], ["Si", 0.1671, 0.167, 0.5191], ["Si", 0.3335, 0.5002, 0.5191], ["Si", 0.4999, 0.8335, 0.5194], ["Si", 0.501, 0.3341, 0.5192], ["Si", 0.6669, 0.6668, 0.5191], ["Si", 0.8339, 0.001, 0.5195], ["Si", 0.6669, 0.1675, 0.5195], ["Si", 0.8331, 0.5006, 0.5192], ["Si", 0.0006, 0.8342, 0.5193], ["Si", 0.9997, 0.3335, 0.5193], ["C", 0.1667, 0.5, 0.506], ["C", 0.3333, 0.8333, 0.506], ["C", 0.1667, 1.0, 0.506], ["C", 0.3333, 0.3333, 0.506], ["C", 0.5, 0.6667, 0.506], ["C", 0.5, 0.1667, 0.506], ["C", 0.6667, 0.5, 0.506], ["C", 0.8333, 0.8333, 0.506], ["C", 0.6667, 1.0, 0.506], ["C", 0.8333, 0.3333, 0.506], ["C", 0.0, 0.6667, 0.506], ["C", 0.0, 0.1667, 0.506], ["Si", 0.1667, 0.5, 0.4665], ["Si", 0.3333, 0.8333, 0.4665], ["Si", 0.1667, 1.0, 0.4665], ["Si", 0.3333, 0.3333, 0.4665], ["Si", 0.5, 0.6667, 0.4665], ["Si", 0.5, 0.1667, 0.4665], ["Si", 0.6667, 0.5, 0.4665], ["Si", 0.8333, 0.8333, 0.4665], ["Si", 0.6667, 1.0, 0.4665], ["Si", 0.8333, 0.3333, 0.4665], ["Si", 0.0, 0.6667, 0.4665], ["Si", 0.0, 0.1667, 0.4665], ["C", 0.1667, 0.6667, 0.4534], ["C", 0.3333, 0.0, 0.4534], ["C", 0.1667, 0.1667, 0.4534], ["C", 0.3333, 0.5, 0.4534], ["C", 0.5, 0.8333, 0.4534], ["C", 0.5, 0.3333, 0.4534], ["C", 0.6667, 0.6667, 0.4534], ["C", 0.8333, 0.0, 0.4534], ["C", 0.6667, 0.1667, 0.4534], ["C", 0.8333, 0.5, 0.4534], ["C", 0.0, 0.8333, 0.4534], ["C", 0.0, 0.3333, 0.4534], ["Si", 0.1667, 0.6667, 0.414], ["Si", 0.3333, 0.0, 0.414], ["Si", 0.1667, 0.1667, 0.414], ["Si", 0.3333, 0.5, 0.414], ["Si", 0.5, 0.8333, 0.414], ["Si", 0.5, 0.3333, 0.414], ["Si", 0.6667, 0.6667, 0.414], ["Si", 0.8333, 0.0, 0.414], ["Si", 0.6667, 0.1667, 0.414], ["Si", 0.8333, 0.5, 0.414], ["Si", 0.0, 0.8333, 0.414], ["Si", 0.0, 0.3333, 0.414], ["C", 1.0, 0.5, 0.401], ["C", 0.1667, 0.8333, 0.401], ["C", 0.0, 0.0, 0.401], ["C", 0.1667, 0.3333, 0.401], ["C", 0.3333, 0.6667, 0.401], ["C", 0.3333, 0.1667, 0.401], ["C", 0.5, 0.5, 0.401], ["C", 0.6667, 0.8333, 0.401], ["C", 0.5, 1.0, 0.401], ["C", 0.6667, 0.3333, 0.401], ["C", 0.8333, 0.6667, 0.401], ["C", 0.8333, 0.1667, 0.401], ["Si", 1.0, 0.5, 0.3615], ["Si", 0.1667, 0.8333, 0.3615], ["Si", 0.0, 0.0, 0.3615], ["Si", 0.1667, 0.3333, 0.3615], ["Si", 0.3333, 0.6667, 0.3615], ["Si", 0.3333, 0.1667, 0.3615], ["Si", 0.5, 0.5, 0.3615], ["Si", 0.6667, 0.8333, 0.3615], ["Si", 0.5, 1.0, 0.3615], ["Si", 0.6667, 0.3333, 0.3615], ["Si", 0.8333, 0.6667, 0.3615], ["Si", 0.8333, 0.1667, 0.3615], ["C", 0.1667, 0.6667, 0.3484], ["C", 0.3333, 0.0, 0.3484], ["C", 0.1667, 0.1667, 0.3484], ["C", 0.3333, 0.5, 0.3484], ["C", 0.5, 0.8333, 0.3484], ["C", 0.5, 0.3333, 0.3484], ["C", 0.6667, 0.6667, 0.3484], ["C", 0.8333, 0.0, 0.3484], ["C", 0.6667, 0.1667, 0.3484], ["C", 0.8333, 0.5, 0.3484], ["C", 0.0, 0.8333, 0.3484], ["C", 0.0, 0.3333, 0.3484], ["H", 0.1667, 0.6667, 0.326], ["H", 0.3333, 0.0, 0.326], ["H", 0.1667, 0.1667, 0.326], ["H", 0.3333, 0.5, 0.326], ["H", 0.5, 0.8333, 0.326], ["H", 0.5, 0.3333, 0.326], ["H", 0.6667, 0.6667, 0.326], ["H", 0.8333, 0.0, 0.326], ["H", 0.6667, 0.1667, 0.326], ["H", 0.8333, 0.5, 0.326], ["H", 0.0, 0.8333, 0.326], ["H", 0.0, 0.3333, 0.326], ["Si", 0.9996, 0.5036, 0.9988], ["Si", 0.1661, 0.8397, 0.9988], ["Si", 0.9994, 0.0024, 1.0], ["Si", 0.1645, 0.3366, 0.0003], ["Si", 0.3306, 0.6694, 0.9988], ["Si", 0.3313, 0.1689, 0.0005], ["Si", 0.5001, 0.501, 0.0], ["Si", 0.6605, 0.8345, 0.9997], ["Si", 0.4994, 0.0041, 0.9988], ["Si", 0.6674, 0.338, 0.9993], ["Si", 0.8339, 0.6695, 0.0005], ["Si", 0.8322, 0.1688, 0.9992], ["C", 0.1654, 0.6706, 0.0121], ["C", 0.3333, 0.0031, 0.0127], ["C", 0.1652, 0.1693, 0.0132], ["C", 0.3332, 0.5034, 0.0127], ["C", 0.4967, 0.836, 0.0125], ["C", 0.4993, 0.3348, 0.0132], ["C", 0.6653, 0.6696, 0.0129], ["C", 0.8303, 0.0008, 0.0123], ["C", 0.6663, 0.1694, 0.0124], ["C", 0.8337, 0.5024, 0.0128], ["C", 0.0002, 0.8367, 0.0134], ["C", 0.9975, 0.3357, 0.0128], ["Si", 0.1664, 0.6674, 0.0519], ["Si", 0.3334, 0.0003, 0.0522], ["Si", 0.1665, 0.167, 0.0525], ["Si", 0.3335, 0.5008, 0.0522], ["Si", 0.4993, 0.8338, 0.0521], ["Si", 0.4999, 0.3335, 0.0524], ["Si", 0.6663, 0.6673, 0.0524], ["Si", 0.8326, 0.9999, 0.0521], ["Si", 0.6666, 0.1671, 0.052], ["Si", 0.8335, 0.5002, 0.0523], ["Si", 0.0003, 0.8339, 0.0524], ["Si", 0.9993, 0.3338, 0.0522], ["C", 0.1667, 0.5, 0.0655], ["C", 0.3333, 0.8333, 0.0655], ["C", 0.1667, 1.0, 0.0655], ["C", 0.3333, 0.3333, 0.0655], ["C", 0.5, 0.6667, 0.0655], ["C", 0.5, 0.1667, 0.0655], ["C", 0.6667, 0.5, 0.0655], ["C", 0.8333, 0.8333, 0.0655], ["C", 0.6667, 1.0, 0.0655], ["C", 0.8333, 0.3333, 0.0655], ["C", 0.0, 0.6667, 0.0655], ["C", 0.0, 0.1667, 0.0655], ["Si", 0.1667, 0.5, 0.105], ["Si", 0.3333, 0.8333, 0.105], ["Si", 0.1667, 1.0, 0.105], ["Si", 0.3333, 0.3333, 0.105], ["Si", 0.5, 0.6667, 0.105], ["Si", 0.5, 0.1667, 0.105], ["Si", 0.6667, 0.5, 0.105], ["Si", 0.8333, 0.8333, 0.105], ["Si", 0.6667, 1.0, 0.105], ["Si", 0.8333, 0.3333, 0.105], ["Si", 0.0, 0.6667, 0.105], ["Si", 0.0, 0.1667, 0.105], ["C", 0.1667, 0.6667, 0.1182], ["C", 0.3333, 0.0, 0.1182], ["C", 0.1667, 0.1667, 0.1182], ["C", 0.3333, 0.5, 0.1182], ["C", 0.5, 0.8333, 0.1182], ["C", 0.5, 0.3333, 0.1182], ["C", 0.6667, 0.6667, 0.1182], ["C", 0.8333, 0.0, 0.1182], ["C", 0.6667, 0.1667, 0.1182], ["C", 0.8333, 0.5, 0.1182], ["C", 0.0, 0.8333, 0.1182], ["C", 0.0, 0.3333, 0.1182], ["Si", 0.1667, 0.6667, 0.1576], ["Si", 0.3333, 0.0, 0.1576], ["Si", 0.1667, 0.1667, 0.1576], ["Si", 0.3333, 0.5, 0.1576], ["Si", 0.5, 0.8333, 0.1576], ["Si", 0.5, 0.3333, 0.1576], ["Si", 0.6667, 0.6667, 0.1576], ["Si", 0.8333, 0.0, 0.1576], ["Si", 0.6667, 0.1667, 0.1576], ["Si", 0.8333, 0.5, 0.1576], ["Si", 0.0, 0.8333, 0.1576], ["Si", 0.0, 0.3333, 0.1576], ["C", 1.0, 0.5, 0.1706], ["C", 0.1667, 0.8333, 0.1706], ["C", 0.0, 0.0, 0.1706], ["C", 0.1667, 0.3333, 0.1706], ["C", 0.3333, 0.6667, 0.1706], ["C", 0.3333, 0.1667, 0.1706], ["C", 0.5, 0.5, 0.1706], ["C", 0.6667, 0.8333, 0.1706], ["C", 0.5, 1.0, 0.1706], ["C", 0.6667, 0.3333, 0.1706], ["C", 0.8333, 0.6667, 0.1706], ["C", 0.8333, 0.1667, 0.1706], ["Si", 1.0, 0.5, 0.2101], ["Si", 0.1667, 0.8333, 0.2101], ["Si", 0.0, 0.0, 0.2101], ["Si", 0.1667, 0.3333, 0.2101], ["Si", 0.3333, 0.6667, 0.2101], ["Si", 0.3333, 0.1667, 0.2101], ["Si", 0.5, 0.5, 0.2101], ["Si", 0.6667, 0.8333, 0.2101], ["Si", 0.5, 1.0, 0.2101], ["Si", 0.6667, 0.3333, 0.2101], ["Si", 0.8333, 0.6667, 0.2101], ["Si", 0.8333, 0.1667, 0.2101], ["C", 0.1667, 0.6667, 0.2232], ["C", 0.3333, 0.0, 0.2232], ["C", 0.1667, 0.1667, 0.2232], ["C", 0.3333, 0.5, 0.2232], ["C", 0.5, 0.8333, 0.2232], ["C", 0.5, 0.3333, 0.2232], ["C", 0.6667, 0.6667, 0.2232], ["C", 0.8333, 0.0, 0.2232], ["C", 0.6667, 0.1667, 0.2232], ["C", 0.8333, 0.5, 0.2232], ["C", 0.0, 0.8333, 0.2232], ["C", 0.0, 0.3333, 0.2232], ["H", 0.1667, 0.6667, 0.2455], ["H", 0.3333, 0.0, 0.2455], ["H", 0.1667, 0.1667, 0.2455], ["H", 0.3333, 0.5, 0.2455], ["H", 0.5, 0.8333, 0.2455], ["H", 0.5, 0.3333, 0.2455], ["H", 0.6667, 0.6667, 0.2455], ["H", 0.8333, 0.0, 0.2455], ["H", 0.6667, 0.1667, 0.2455], ["H", 0.8333, 0.5, 0.2455], ["H", 0.0, 0.8333, 0.2455], ["H", 0.0, 0.3333, 0.2455], ["Zn", 0.4966, 0.3948, 0.8411], ["O", 0.8795, 0.8158, 0.8663], ["O", 0.0393, 0.8611, 0.9093], ["O", 0.8039, 0.3852, 0.7434], ["Zn", 0.6249, 0.9236, 0.7384], ["Zn", 0.4996, 0.3484, 0.6348], ["O", 0.1601, 0.9278, 0.8501], ["O", 0.1983, 0.1857, 0.9171], ["Zn", 0.7896, 0.9541, 0.6827], ["O", 0.746, 0.6969, 0.9163], ["Si", 0.0154, 0.9466, 0.8469], ["O", 0.8012, 0.0564, 0.7884], ["Zn", 0.1486, 0.0085, 0.9406], ["O", 0.0285, 0.3085, 0.757], ["O", 0.4924, 0.6754, 0.6582], ["O", 0.0116, 0.6152, 0.791], ["Zn", 0.9989, 0.3356, 0.946], ["O", 0.8646, 0.376, 0.657], ["O", 0.6715, 0.5402, 0.6533], ["O", 0.9973, 0.9981, 0.966], ["Zn", 0.6191, 0.2051, 0.7421], ["Zn", 0.4873, 0.6545, 0.9457], ["Si", 0.0116, 0.4372, 0.6768], ["Zn", 0.9983, 0.5081, 0.826], ["Zn", 0.1172, 0.7843, 0.8808], ["Zn", 0.1653, 0.6886, 0.9464], ["Zn", 0.9618, 0.0274, 0.7864], ["O", 0.8624, 0.9729, 0.9102], ["O", 0.3262, 0.1684, 0.9659], ["O", 0.0137, 0.7007, 0.6545], ["O", 0.3227, 0.6567, 0.606], ["O", 0.6078, 0.3067, 0.8644], ["O", 0.8275, 0.174, 0.6077], ["O", 0.6316, 0.9588, 0.663], ["O", 0.6717, 0.831, 0.6052], ["Zn", 0.8546, 0.6905, 0.6768], ["O", 0.5425, 0.0221, 0.7565], ["O", 0.7797, 0.439, 0.9079], ["Zn", 0.2292, 0.5253, 0.9053], ["O", 0.351, 0.1814, 0.6051], ["Zn", 0.3663, 0.303, 0.7281], ["O", 0.0877, 0.3966, 0.8158], ["O", 0.5058, 0.0067, 0.6063], ["O", 0.33, 0.1846, 0.76], ["O", 0.2346, 0.5972, 0.7542], ["Zn", 0.8082, 0.6189, 0.8465], ["Zn", 0.9976, 0.7881, 0.7886], ["O", 0.3295, 0.6733, 0.9644], ["O", 0.1554, 0.1865, 0.7996], ["Zn", 0.0049, 0.3491, 0.6231], ["Zn", 0.6619, 0.6721, 0.6262], ["Zn", 0.9609, 0.4845, 0.8932], ["O", 0.3848, 0.5122, 0.9166], ["O", 0.7294, 0.6503, 0.7077], ["O", 0.504, 0.1778, 0.6546], ["O", 0.33, 0.3805, 0.8577], ["O", 0.0004, 0.5138, 0.6051], ["Zn", 0.168, 0.7683, 0.6868], ["O", 0.1575, 0.6589, 0.9053], ["Zn", 0.4119, 0.1151, 0.6903], ["Zn", 0.6605, 0.9828, 0.6233], ["O", 0.6483, 0.833, 0.9646], ["Zn", 0.1969, 0.9853, 0.7475], ["O", 0.4816, 0.8006, 0.7063], ["O", 0.9853, 0.9065, 0.7571], ["O", 0.0446, 0.5627, 0.7003], ["Zn", 0.9062, 0.2601, 0.7922], ["O", 0.8368, 0.1712, 0.9646], ["Zn", 0.5897, 0.5995, 0.7867], ["Zn", 0.6062, 0.005, 0.7938], ["Si", 0.6311, 0.2935, 0.8979], ["O", 0.4156, 0.2261, 0.8134], ["Si", 0.4776, 0.8081, 0.6726], ["O", 0.501, 0.4975, 0.9657], ["O", 0.9482, 0.8903, 0.8161], ["O", 0.3244, 0.3521, 0.6524], ["Zn", 0.8012, 0.4739, 0.7822], ["Zn", 0.4126, 0.6367, 0.7345], ["O", 0.14, 0.4954, 0.6527], ["Zn", 0.6248, 0.2141, 0.8317], ["Zn", 0.1821, 0.6839, 0.6297], ["O", 0.1628, 0.1727, 0.711], ["O", 0.6775, 0.3518, 0.6075], ["O", 0.162, 0.3308, 0.6056], ["O", 0.4987, 0.5033, 0.6056], ["Zn", 0.6743, 0.0637, 0.9406], ["O", 0.0344, 0.0996, 0.8573], ["O", 0.6656, 0.3441, 0.9653], ["Zn", 0.4966, 0.1816, 0.947], ["Zn", 0.0245, 0.1576, 0.8984], ["Zn", 0.1543, 0.2823, 0.8369], ["O", 0.5048, 0.0154, 0.9645], ["O", 0.5029, 0.0149, 0.8241], ["Zn", 0.2019, 0.4371, 0.7808], ["Si", 0.8774, 0.8342, 0.9009], ["Zn", 0.1897, 0.1783, 0.628], ["O", 0.5027, 0.3066, 0.9144], ["O", 0.1796, 0.8413, 0.6061], ["Zn", 0.3168, 0.0017, 0.8196], ["O", 0.841, 0.6828, 0.6059], ["O", 0.3358, 0.8153, 0.661], ["Zn", 0.5471, 0.5583, 0.6838], ["Zn", 0.3163, 0.3383, 0.9463], ["O", 0.2379, 0.9496, 0.708], ["O", 0.1596, 0.3387, 0.9664], ["Zn", 0.9902, 0.1665, 0.7284], ["O", 0.5331, 0.2811, 0.7153], ["Zn", 0.7059, 0.4831, 0.7275], ["O", 0.0171, 0.3065, 0.6931], ["O", 0.7942, 0.3405, 0.8101], ["Zn", 0.0227, 0.8674, 0.6311], ["O", 0.9136, 0.8953, 0.6674], ["O", 0.9687, 0.5963, 0.8585], ["O", 0.0076, 0.5068, 0.9644], ["O", 0.5881, 0.7392, 0.7579], ["O", 0.0168, 0.0139, 0.6063], ["Zn", 0.3558, 0.3304, 0.8938], ["Zn", 0.3392, 0.5175, 0.6309], ["O", 0.0298, 0.3493, 0.905], ["Zn", 0.7865, 0.7826, 0.7419], ["O", 0.3839, 0.4299, 0.7842], ["Zn", 0.7218, 0.5197, 0.9401], ["Zn", 0.8218, 0.8394, 0.9505], ["O", 0.7371, 0.5903, 0.764], ["Zn", 0.2153, 0.7324, 0.7746], ["Zn", 0.8491, 0.5316, 0.6303], ["O", 0.1694, 0.8505, 0.9646], ["O", 0.8117, 0.9864, 0.7214], ["Zn", 0.1043, 0.0098, 0.6867], ["Zn", 0.2181, 0.3429, 0.6857], ["Zn", 0.3524, 0.0167, 0.6298], ["Si", 0.3233, 0.2549, 0.7897], ["O", 0.2235, 0.9039, 0.784], ["O", 0.6233, 0.1475, 0.9101], ["O", 0.3878, 0.476, 0.7106], ["O", 0.6518, 0.5571, 0.8229], ["O", 0.1998, 0.0285, 0.6514], ["Zn", 0.0161, 0.4612, 0.737], ["O", 0.8341, 0.6735, 0.9667], ["Zn", 0.6865, 0.2305, 0.6392]]}, "structure_after_r2scan": {"lattice_angstrom": [[9.228, 5.328, 0.0], [-9.228, 5.328, 0.0], [0.0, 0.0, 47.945]], "sites_fractional": [["Si", 0.0009, 0.5027, 0.5709], ["Si", 0.1699, 0.8337, 0.5717], ["Si", 0.004, 0.0015, 0.5727], ["Si", 0.1673, 0.3313, 0.5711], ["Si", 0.3326, 0.6634, 0.5723], ["Si", 0.3378, 0.1686, 0.5708], ["Si", 0.4994, 0.4979, 0.5712], ["Si", 0.668, 0.83, 0.5712], ["Si", 0.5007, 0.9988, 0.5716], ["Si", 0.6688, 0.3354, 0.5723], ["Si", 0.8367, 0.6696, 0.5716], ["Si", 0.8306, 0.165, 0.5725], ["C", 0.1685, 0.6671, 0.5585], ["C", 0.3353, 0.0, 0.5585], ["C", 0.1689, 0.1666, 0.5584], ["C", 0.3334, 0.4985, 0.5584], ["C", 0.5006, 0.8315, 0.5591], ["C", 0.5033, 0.3343, 0.5583], ["C", 0.6677, 0.6649, 0.5585], ["C", 0.8348, 0.0004, 0.5595], ["C", 0.667, 0.1672, 0.5591], ["C", 0.8342, 0.5014, 0.5586], ["C", 0.0029, 0.8348, 0.5589], ["C", 0.9989, 0.3323, 0.5593], ["Si", 0.1671, 0.6669, 0.5191], ["Si", 0.3336, 0.9998, 0.5191], ["Si", 0.167, 0.1664, 0.5191], ["Si", 0.3333, 0.4997, 0.5191], ["Si", 0.4998, 0.8328, 0.5194], ["Si", 0.5008, 0.3336, 0.519], ["Si", 0.6668, 0.6662, 0.5191], ["Si", 0.8337, 0.0003, 0.5195], ["Si", 0.6667, 0.1669, 0.5193], ["Si", 0.8331, 0.5003, 0.5192], ["Si", 0.0006, 0.8337, 0.5193], ["Si", 0.9994, 0.3328, 0.5193], ["C", 0.1667, 0.5, 0.506], ["C", 0.3333, 0.8333, 0.506], ["C", 0.1667, 1.0, 0.506], ["C", 0.3333, 0.3333, 0.506], ["C", 0.5, 0.6667, 0.506], ["C", 0.5, 0.1667, 0.506], ["C", 0.6667, 0.5, 0.506], ["C", 0.8333, 0.8333, 0.506], ["C", 0.6667, 1.0, 0.506], ["C", 0.8333, 0.3333, 0.506], ["C", 0.0, 0.6667, 0.506], ["C", 0.0, 0.1667, 0.506], ["Si", 0.1667, 0.5, 0.4665], ["Si", 0.3333, 0.8333, 0.4665], ["Si", 0.1667, 1.0, 0.4665], ["Si", 0.3333, 0.3333, 0.4665], ["Si", 0.5, 0.6667, 0.4665], ["Si", 0.5, 0.1667, 0.4665], ["Si", 0.6667, 0.5, 0.4665], ["Si", 0.8333, 0.8333, 0.4665], ["Si", 0.6667, 1.0, 0.4665], ["Si", 0.8333, 0.3333, 0.4665], ["Si", 0.0, 0.6667, 0.4665], ["Si", 0.0, 0.1667, 0.4665], ["C", 0.1667, 0.6667, 0.4534], ["C", 0.3333, 0.0, 0.4534], ["C", 0.1667, 0.1667, 0.4534], ["C", 0.3333, 0.5, 0.4534], ["C", 0.5, 0.8333, 0.4534], ["C", 0.5, 0.3333, 0.4534], ["C", 0.6667, 0.6667, 0.4534], ["C", 0.8333, 0.0, 0.4534], ["C", 0.6667, 0.1667, 0.4534], ["C", 0.8333, 0.5, 0.4534], ["C", 0.0, 0.8333, 0.4534], ["C", 0.0, 0.3333, 0.4534], ["Si", 0.1667, 0.6667, 0.414], ["Si", 0.3333, 0.0, 0.414], ["Si", 0.1667, 0.1667, 0.414], ["Si", 0.3333, 0.5, 0.414], ["Si", 0.5, 0.8333, 0.414], ["Si", 0.5, 0.3333, 0.414], ["Si", 0.6667, 0.6667, 0.414], ["Si", 0.8333, 0.0, 0.414], ["Si", 0.6667, 0.1667, 0.414], ["Si", 0.8333, 0.5, 0.414], ["Si", 0.0, 0.8333, 0.414], ["Si", 0.0, 0.3333, 0.414], ["C", 1.0, 0.5, 0.401], ["C", 0.1667, 0.8333, 0.401], ["C", 0.0, 0.0, 0.401], ["C", 0.1667, 0.3333, 0.401], ["C", 0.3333, 0.6667, 0.401], ["C", 0.3333, 0.1667, 0.401], ["C", 0.5, 0.5, 0.401], ["C", 0.6667, 0.8333, 0.401], ["C", 0.5, 1.0, 0.401], ["C", 0.6667, 0.3333, 0.401], ["C", 0.8333, 0.6667, 0.401], ["C", 0.8333, 0.1667, 0.401], ["Si", 1.0, 0.5, 0.3615], ["Si", 0.1667, 0.8333, 0.3615], ["Si", 0.0, 0.0, 0.3615], ["Si", 0.1667, 0.3333, 0.3615], ["Si", 0.3333, 0.6667, 0.3615], ["Si", 0.3333, 0.1667, 0.3615], ["Si", 0.5, 0.5, 0.3615], ["Si", 0.6667, 0.8333, 0.3615], ["Si", 0.5, 1.0, 0.3615], ["Si", 0.6667, 0.3333, 0.3615], ["Si", 0.8333, 0.6667, 0.3615], ["Si", 0.8333, 0.1667, 0.3615], ["C", 0.1667, 0.6667, 0.3484], ["C", 0.3333, 0.0, 0.3484], ["C", 0.1667, 0.1667, 0.3484], ["C", 0.3333, 0.5, 0.3484], ["C", 0.5, 0.8333, 0.3484], ["C", 0.5, 0.3333, 0.3484], ["C", 0.6667, 0.6667, 0.3484], ["C", 0.8333, 0.0, 0.3484], ["C", 0.6667, 0.1667, 0.3484], ["C", 0.8333, 0.5, 0.3484], ["C", 0.0, 0.8333, 0.3484], ["C", 0.0, 0.3333, 0.3484], ["H", 0.1667, 0.6667, 0.326], ["H", 0.3333, 0.0, 0.326], ["H", 0.1667, 0.1667, 0.326], ["H", 0.3333, 0.5, 0.326], ["H", 0.5, 0.8333, 0.326], ["H", 0.5, 0.3333, 0.326], ["H", 0.6667, 0.6667, 0.326], ["H", 0.8333, 0.0, 0.326], ["H", 0.6667, 0.1667, 0.326], ["H", 0.8333, 0.5, 0.326], ["H", 0.0, 0.8333, 0.326], ["H", 0.0, 0.3333, 0.326], ["Si", 0.9981, 0.5002, 0.999], ["Si", 0.1654, 0.8359, 0.9992], ["Si", 0.999, 1.0, 0.0001], ["Si", 0.1634, 0.3341, 0.0005], ["Si", 0.3304, 0.6663, 0.9989], ["Si", 0.3301, 0.1662, 0.0013], ["Si", 0.4985, 0.4974, 0.0005], ["Si", 0.6602, 0.8322, 0.9994], ["Si", 0.4977, 0.0013, 0.9995], ["Si", 0.6667, 0.3358, 0.9998], ["Si", 0.8332, 0.6679, 0.0004], ["Si", 0.8306, 0.1654, 0.9996], ["C", 0.1647, 0.6674, 0.0121], ["C", 0.3318, 0.0001, 0.0131], ["C", 0.1642, 0.1674, 0.0133], ["C", 0.332, 0.5008, 0.0129], ["C", 0.4965, 0.8336, 0.0124], ["C", 0.4988, 0.3321, 0.0135], ["C", 0.6646, 0.6675, 0.0127], ["C", 0.8298, 0.9982, 0.0123], ["C", 0.6653, 0.1672, 0.0127], ["C", 0.8331, 0.501, 0.0128], ["C", 0.9998, 0.8344, 0.0133], ["C", 0.9964, 0.3331, 0.0128], ["Si", 0.1662, 0.6668, 0.0519], ["Si", 0.3331, 0.9997, 0.0524], ["Si", 0.1661, 0.1667, 0.0526], ["Si", 0.3331, 0.5003, 0.0523], ["Si", 0.4993, 0.8333, 0.0521], ["Si", 0.4999, 0.333, 0.0526], ["Si", 0.6662, 0.667, 0.0523], ["Si", 0.8324, 0.9993, 0.0521], ["Si", 0.6665, 0.1668, 0.0522], ["Si", 0.8335, 0.5, 0.0523], ["Si", 0.0002, 0.8335, 0.0524], ["Si", 0.999, 0.3333, 0.0523], ["C", 0.1667, 0.5, 0.0655], ["C", 0.3333, 0.8333, 0.0655], ["C", 0.1667, 1.0, 0.0655], ["C", 0.3333, 0.3333, 0.0655], ["C", 0.5, 0.6667, 0.0655], ["C", 0.5, 0.1667, 0.0655], ["C", 0.6667, 0.5, 0.0655], ["C", 0.8333, 0.8333, 0.0655], ["C", 0.6667, 1.0, 0.0655], ["C", 0.8333, 0.3333, 0.0655], ["C", 0.0, 0.6667, 0.0655], ["C", 0.0, 0.1667, 0.0655], ["Si", 0.1667, 0.5, 0.105], ["Si", 0.3333, 0.8333, 0.105], ["Si", 0.1667, 1.0, 0.105], ["Si", 0.3333, 0.3333, 0.105], ["Si", 0.5, 0.6667, 0.105], ["Si", 0.5, 0.1667, 0.105], ["Si", 0.6667, 0.5, 0.105], ["Si", 0.8333, 0.8333, 0.105], ["Si", 0.6667, 1.0, 0.105], ["Si", 0.8333, 0.3333, 0.105], ["Si", 0.0, 0.6667, 0.105], ["Si", 0.0, 0.1667, 0.105], ["C", 0.1667, 0.6667, 0.1182], ["C", 0.3333, 0.0, 0.1182], ["C", 0.1667, 0.1667, 0.1182], ["C", 0.3333, 0.5, 0.1182], ["C", 0.5, 0.8333, 0.1182], ["C", 0.5, 0.3333, 0.1182], ["C", 0.6667, 0.6667, 0.1182], ["C", 0.8333, 0.0, 0.1182], ["C", 0.6667, 0.1667, 0.1182], ["C", 0.8333, 0.5, 0.1182], ["C", 0.0, 0.8333, 0.1182], ["C", 0.0, 0.3333, 0.1182], ["Si", 0.1667, 0.6667, 0.1576], ["Si", 0.3333, 0.0, 0.1576], ["Si", 0.1667, 0.1667, 0.1576], ["Si", 0.3333, 0.5, 0.1576], ["Si", 0.5, 0.8333, 0.1576], ["Si", 0.5, 0.3333, 0.1576], ["Si", 0.6667, 0.6667, 0.1576], ["Si", 0.8333, 0.0, 0.1576], ["Si", 0.6667, 0.1667, 0.1576], ["Si", 0.8333, 0.5, 0.1576], ["Si", 0.0, 0.8333, 0.1576], ["Si", 0.0, 0.3333, 0.1576], ["C", 1.0, 0.5, 0.1706], ["C", 0.1667, 0.8333, 0.1706], ["C", 0.0, 0.0, 0.1706], ["C", 0.1667, 0.3333, 0.1706], ["C", 0.3333, 0.6667, 0.1706], ["C", 0.3333, 0.1667, 0.1706], ["C", 0.5, 0.5, 0.1706], ["C", 0.6667, 0.8333, 0.1706], ["C", 0.5, 1.0, 0.1706], ["C", 0.6667, 0.3333, 0.1706], ["C", 0.8333, 0.6667, 0.1706], ["C", 0.8333, 0.1667, 0.1706], ["Si", 1.0, 0.5, 0.2101], ["Si", 0.1667, 0.8333, 0.2101], ["Si", 0.0, 0.0, 0.2101], ["Si", 0.1667, 0.3333, 0.2101], ["Si", 0.3333, 0.6667, 0.2101], ["Si", 0.3333, 0.1667, 0.2101], ["Si", 0.5, 0.5, 0.2101], ["Si", 0.6667, 0.8333, 0.2101], ["Si", 0.5, 1.0, 0.2101], ["Si", 0.6667, 0.3333, 0.2101], ["Si", 0.8333, 0.6667, 0.2101], ["Si", 0.8333, 0.1667, 0.2101], ["C", 0.1667, 0.6667, 0.2232], ["C", 0.3333, 0.0, 0.2232], ["C", 0.1667, 0.1667, 0.2232], ["C", 0.3333, 0.5, 0.2232], ["C", 0.5, 0.8333, 0.2232], ["C", 0.5, 0.3333, 0.2232], ["C", 0.6667, 0.6667, 0.2232], ["C", 0.8333, 0.0, 0.2232], ["C", 0.6667, 0.1667, 0.2232], ["C", 0.8333, 0.5, 0.2232], ["C", 0.0, 0.8333, 0.2232], ["C", 0.0, 0.3333, 0.2232], ["H", 0.1667, 0.6667, 0.2455], ["H", 0.3333, 0.0, 0.2455], ["H", 0.1667, 0.1667, 0.2455], ["H", 0.3333, 0.5, 0.2455], ["H", 0.5, 0.8333, 0.2455], ["H", 0.5, 0.3333, 0.2455], ["H", 0.6667, 0.6667, 0.2455], ["H", 0.8333, 0.0, 0.2455], ["H", 0.6667, 0.1667, 0.2455], ["H", 0.8333, 0.5, 0.2455], ["H", 0.0, 0.8333, 0.2455], ["H", 0.0, 0.3333, 0.2455], ["Zn", 0.4988, 0.359, 0.8416], ["O", 0.8868, 0.7822, 0.8663], ["O", 0.0446, 0.8312, 0.9097], ["O", 0.7988, 0.3435, 0.7418], ["Zn", 0.6278, 0.8895, 0.7386], ["Zn", 0.4982, 0.3351, 0.6332], ["O", 0.1657, 0.8958, 0.8499], ["O", 0.1964, 0.1654, 0.9179], ["Zn", 0.7863, 0.9305, 0.6824], ["O", 0.7472, 0.6592, 0.9143], ["Si", 0.0196, 0.9126, 0.8468], ["O", 0.8027, 0.017, 0.7892], ["Zn", 0.1483, 0.9918, 0.9417], ["O", 0.0257, 0.2734, 0.7571], ["O", 0.4929, 0.6534, 0.658], ["O", 0.01, 0.5754, 0.7898], ["Zn", 0.9928, 0.3251, 0.9466], ["O", 0.8624, 0.3559, 0.6572], ["O", 0.6716, 0.5235, 0.6524], ["O", 0.9986, 0.9954, 0.966], ["Zn", 0.6119, 0.1636, 0.7406], ["Zn", 0.4824, 0.6394, 0.9462], ["Si", 0.0095, 0.4143, 0.6765], ["Zn", 0.9938, 0.4679, 0.8253], ["Zn", 0.1225, 0.7549, 0.8808], ["Zn", 0.1639, 0.6782, 0.9465], ["Zn", 0.9612, 0.9866, 0.7863], ["O", 0.8653, 0.9367, 0.9104], ["O", 0.3244, 0.1632, 0.9667], ["O", 0.0147, 0.6836, 0.6544], ["O", 0.3221, 0.65, 0.6063], ["O", 0.6174, 0.2781, 0.8636], ["O", 0.8211, 0.165, 0.6082], ["O", 0.6285, 0.9366, 0.6636], ["O", 0.6705, 0.8221, 0.6055], ["Zn", 0.8525, 0.6666, 0.6763], ["O", 0.5442, 0.9861, 0.7569], ["O", 0.779, 0.4049, 0.9088], ["Zn", 0.2257, 0.4963, 0.9057], ["O", 0.3492, 0.1742, 0.6049], ["Zn", 0.3638, 0.2666, 0.7276], ["O", 0.0865, 0.3576, 0.8158], ["O", 0.5044, 0.9988, 0.6061], ["O", 0.3306, 0.1483, 0.7598], ["O", 0.2366, 0.5594, 0.7542], ["Zn", 0.8094, 0.5857, 0.8462], ["Zn", 0.0022, 0.751, 0.789], ["O", 0.3298, 0.667, 0.9644], ["O", 0.1555, 0.1456, 0.7996], ["Zn", 0.0015, 0.3381, 0.6226], ["Zn", 0.6585, 0.6601, 0.626], ["Zn", 0.9582, 0.4539, 0.8926], ["O", 0.3857, 0.4906, 0.9166], ["O", 0.728, 0.6148, 0.7075], ["O", 0.504, 0.1619, 0.6533], ["O", 0.3317, 0.344, 0.8578], ["O", 0.9988, 0.5055, 0.6055], ["Zn", 0.164, 0.7389, 0.687], ["O", 0.1537, 0.6292, 0.9059], ["Zn", 0.4028, 0.0838, 0.6874], ["Zn", 0.6515, 0.9675, 0.6236], ["O", 0.6482, 0.8297, 0.9638], ["Zn", 0.1952, 0.9492, 0.7473], ["O", 0.4842, 0.77, 0.7066], ["O", 0.9822, 0.8632, 0.7572], ["O", 0.0405, 0.536, 0.7009], ["Zn", 0.9055, 0.221, 0.7922], ["O", 0.8315, 0.1635, 0.965], ["Zn", 0.5883, 0.5604, 0.7869], ["Zn", 0.6079, 0.9667, 0.7939], ["Si", 0.6343, 0.2582, 0.8975], ["O", 0.4171, 0.1884, 0.8132], ["Si", 0.4768, 0.7838, 0.673], ["O", 0.4958, 0.4882, 0.9664], ["O", 0.9514, 0.8518, 0.8162], ["O", 0.3237, 0.3371, 0.6522], ["Zn", 0.8002, 0.4323, 0.7804], ["Zn", 0.416, 0.6035, 0.7345], ["O", 0.1386, 0.4788, 0.6528], ["Zn", 0.6222, 0.1768, 0.8312], ["Zn", 0.1802, 0.6729, 0.6295], ["O", 0.1608, 0.1462, 0.7111], ["O", 0.6756, 0.3455, 0.6071], ["O", 0.1615, 0.3245, 0.6057], ["O", 0.4957, 0.4949, 0.6056], ["Zn", 0.6655, 0.0421, 0.9422], ["O", 0.0358, 0.0641, 0.8572], ["O", 0.6663, 0.3402, 0.9656], ["Zn", 0.4945, 0.1767, 0.9489], ["Zn", 0.0207, 0.1287, 0.8994], ["Zn", 0.1567, 0.2458, 0.8369], ["O", 0.5004, 0.0101, 0.965], ["O", 0.5034, 0.9759, 0.8241], ["Zn", 0.2003, 0.3988, 0.7806], ["Si", 0.8819, 0.7985, 0.9009], ["Zn", 0.1867, 0.1666, 0.6277], ["O", 0.4981, 0.2623, 0.9125], ["O", 0.1785, 0.8344, 0.6063], ["Zn", 0.3187, 0.9643, 0.8194], ["O", 0.8412, 0.6777, 0.6062], ["O", 0.3349, 0.792, 0.6625], ["Zn", 0.5446, 0.5308, 0.683], ["Zn", 0.3103, 0.3256, 0.9471], ["O", 0.2325, 0.9206, 0.7076], ["O", 0.1576, 0.3348, 0.9665], ["Zn", 0.9872, 0.1361, 0.7279], ["O", 0.527, 0.2412, 0.7145], ["Zn", 0.7, 0.4417, 0.7258], ["O", 0.0169, 0.2831, 0.6925], ["O", 0.7917, 0.3014, 0.8091], ["Zn", 0.0197, 0.8543, 0.6306], ["O", 0.9106, 0.8714, 0.6674], ["O", 0.9695, 0.5613, 0.8574], ["O", 0.0031, 0.4994, 0.9643], ["O", 0.5898, 0.7049, 0.7586], ["O", 0.0164, 0.0072, 0.6067], ["Zn", 0.3579, 0.3038, 0.8949], ["Zn", 0.3337, 0.5021, 0.6301], ["O", 0.0275, 0.3212, 0.9054], ["Zn", 0.7837, 0.7392, 0.7422], ["O", 0.3813, 0.3912, 0.7849], ["Zn", 0.7433, 0.5109, 0.9402], ["Zn", 0.823, 0.8384, 0.9498], ["O", 0.7257, 0.5415, 0.763], ["Zn", 0.2158, 0.6946, 0.7737], ["Zn", 0.8466, 0.5207, 0.6291], ["O", 0.1697, 0.8421, 0.9647], ["O", 0.8131, 0.9555, 0.7212], ["Zn", 0.0997, 0.9823, 0.6868], ["Zn", 0.2172, 0.3167, 0.6858], ["Zn", 0.3494, 0.0085, 0.628], ["Si", 0.3237, 0.2167, 0.7896], ["O", 0.225, 0.8656, 0.7836], ["O", 0.6362, 0.1151, 0.9078], ["O", 0.3899, 0.4432, 0.7107], ["O", 0.6513, 0.5235, 0.8232], ["O", 0.1995, 0.0157, 0.6516], ["Zn", 0.0132, 0.4242, 0.7363], ["O", 0.8345, 0.6729, 0.9665], ["Zn", 0.6867, 0.2199, 0.6373]]}, "definitions": "The barrier for holes is the channel's valence edge less the insulator's, and that for electrons is the insulator's conduction edge less the channel's. By our own rule, the glass's valence edge passes over one filled level for every 20 anions, which in oxides usually puts it 0.2 to 0.7 eV under the highest, and with nitrogen can put it further. Its conduction edge passes over up to as many empty levels that are spread over fewer than ten atoms.", "run_times": ["r²SCAN and HSE06 on the channel's crystal (8 atoms): 8 s on 16 vCPUs (Intel Xeon).", "melt, quench and vibrations of the glass with PET-MAD, 6 runs (137 atoms): 2,350 to 3,089 s each on 4 vCPUs (AMD EPYC).", "r²SCAN relaxation of the glass in the DFT code, 6 runs (137 atoms): 147 to 1,502 s each on 16 vCPUs (AMD EPYC, Intel Xeon).", "levels of the glass in the DFT code, once with HSE06 and twice with dielectric-dependent PBE0, 6 runs (137 atoms): 474 to 1,198 s each on 16 vCPUs (AMD EPYC, Intel Xeon).", "melt and quench of the insulator on the channel with PET-MAD, 10 runs (308 atoms): 936 to 1,914 s each on 16 vCPUs (AMD EPYC, Intel Xeon).", "r²SCAN relaxation of the stack in the DFT code, 10 runs (404 atoms): 224 to 579 s each on 16 vCPUs (AMD EPYC, Intel Xeon)."]}